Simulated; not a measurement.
{"fragment": "CH2CHC", "formula": "C3H3", "face": "η₂-CuAl(001)", "about": "Part of a network of reactions for the thermal atomic layer deposition of CuAl on itself. The slab was cut from the crystal at rev-vdW-DF2's lattice (a = 12.064, b = 4.085, c = 6.914 Å), and is 11.3 Å thick, with its lowest 70% of atoms held and Al and Cu outermost. That cell is monoclinic, with β = 124.9°. In rev-vdW-DF2 it had the lowest surface energy of 43 endings of 6 low-index faces that aren't polar, each in its smallest cell, at chemical potentials midway between those of the film's equilibria with its two neighbouring solids. In rev-vdW-DF2's tests of this slab with Cl, CO and an adatom, a finer k-mesh than the energies' moved an energy of adsorption by up to 0.02 eV (1.6%), a wider cell (where the site was the same) by 0.01 eV (1.1%), and more held layers by 0.05 eV (3.6%), where the percentages are of those energies' mean size. The film is taken to be this form of the crystal, though it may grow in another, or be amorphous.", "method": "Plane-wave PAW DFT. rev-vdW-DF2 made the structures and vibrations, from starts that learned potentials proposed, and r²SCAN+rVV10, optB88-vdW and RPBE are single points on those structures. optB88-vdW is close kin to rev-vdW-DF2, so their agreement shows little, and RPBE has no dispersion, so it binds large fragments too weakly. A star marks what is adsorbed. Each fragment is alone in its cell on a clean face, where a film that grows is crowded and rough. Energies are electronic, with no zero-point energy unless they say so. The slab is Al60Cu55, with its lowest 80 atoms held, in a cell of 1.23 nm² by 30 Å, with a dipole correction. Its k-mesh is 2×2 shifted for structures and 3×3 shifted for energies, which are extrapolated from a Gaussian smearing of 0.2 eV. Each energy had a search for lower electronic states. rev-vdW-DF2's also tested for a magnet, and the other methods have spin only where it found one. Free molecules and solids were relaxed in rev-vdW-DF2 too, in cells and meshes of their own, and each method has one cutoff for them and the slab. Atoms count as bonded within 1.22 times the sum of their covalent radii plus 0.1 Å, and hollows of different stacking aren't told apart. Wavenumbers are with the slab held still, so by the reduced mass the stretch of a bond to one of its atoms is too low, by up to about half where that atom is much the lighter.", "search": "The learned potential PET-MAD relaxed 112 starts, which were made by docking it at random sites. It then tried 64 changes to the lowest. Another learned potential relaxed 144 more starts. DFT relaxed 5 of the proposed structures.", "known_errors": ["Against 9 binding energies of H, O and small molecules on Ru, Rh and Ir, derived from measurements, the mean absolute error was 0.33 eV (29% of the mean size) in rev-vdW-DF2, 0.49 (43%) in r²SCAN+rVV10, 0.33 (29%) in optB88-vdW and 0.29 (25%) in RPBE. In rev-vdW-DF2, all of them were too strong. RPBE's error is mostly that of NH₃ and two alkanes, which it binds too weakly or not at all. In rev-vdW-DF2, 7 differences between them of over 0.2 eV (0.61 on average) were 25% off, and 100% had the right sign. So rev-vdW-DF2 missed our pass mark (0.2 eV and 25%, with differences under 50% off and 85% right in sign). Trends between faces are barely tested. No measured case had a halogen, a precursor or a large ligand, or was on Mo or a compound.", "A random 75 early fragments were searched again, about three times as hard and from another seed. In rev-vdW-DF2 that found a state over 0.1 eV lower (3% of a mean formation energy) in 6 of them, by at most 0.8 eV. The larger ones among them had had about 50 to 65 starts on PET-MAD, where later ones have 112."], "first_starts_that_became_something_else_on_PET-MAD": {"cyclo[CCH2CH]*": 1}, "formation_energy_eV": {"reaction": "3 CH4(g) → CH2CHC* + 4.5 H2(g)", "rev-vdW-DF2": 3.69, "r²SCAN+rVV10": 4.2, "optB88-vdW": 3.57, "RPBE": 4.63, "range": "1.06 eV, 26% of their mean size (0.63 eV without RPBE)", "signs": "agree"}, "in_rev-vdW-DF2": {"bonded": "C to 1 Al and 2 Cu; C to 1 Al (×2)", "bonds_to_the_slab_Å": {"C1–Al(s)": [1.92], "C1–Cu(s)": [2.06, 2.28], "C2–Al(s)": [2.26], "C4–Al(s)": [2.0]}, "own_bonds_Å": {"C1–C2": 1.41, "C2–H3": 1.11, "C2–C4": 1.51, "C4–H5": 1.1, "C4–H6": 1.11}, "bader_charge_e": -2.04, "bader_charges_e": {"C1": -1.09, "C2": -0.35, "H3": 0.03, "C4": -0.61, "H5": -0.02, "H6": 0.0}, "work_function_eV": {"clean": 4.09, "with_it": 4.15}, "d_band_centre_of_the_bonded_atoms_when_clean_eV": -3.59, "largest_move_of_a_slab_atom_Å": 0.49, "poses_and_their_eV_above_it_on_the_structures_mesh": [["C to 2 Al; C to 1 Al (×2)", 0.0], ["C to 1 Al and 2 Cu; C to 1 Al (×2)", 0.0], ["C to 2 Al and 2 Cu; C to 1 Al (×2)", 0.11], ["C to 2 Al and 2 Cu", 0.2], ["C to 2 Al and 2 Cu; C to 1 Al", 0.24]], "structure_Å": "C1 0.00 0.00 0.90; C2 1.05 0.38 1.76; H3 0.80 1.11 2.56; C4 2.16 -0.61 2.02; H5 3.11 -0.15 2.32; H6 1.85 -1.31 2.83; Cu(s) 0.60 -0.02 -1.31; Cu(s) -0.43 -1.80 0.00; Al(s) -1.69 0.56 0.20; Al(s) 1.68 1.83 0.15; Al(s) 2.15 -1.64 0.30"}, "run_times": ["a search for a fragment's poses with the learned potential PET-MAD (121 atoms): 629 s on 16 vCPUs (AMD EPYC).", "relaxations with a learned potential, and not DFT (121 atoms): 22 s on one shared H100.", "rev-vdW-DF2 relaxation of a slab, 6 runs (115 to 121 atoms): 109 to 399 s each on 16 vCPUs (AMD EPYC, Intel Xeon).", "rev-vdW-DF2 single point on a slab, with a search for lower electronic states, 4 runs (115 to 121 atoms): 36 to 884 s each on 16 vCPUs (AMD EPYC, Intel Xeon).", "r²SCAN+rVV10 single point on a slab, with a search for lower electronic states, 2 runs (115 to 121 atoms): 228 to 336 s each on 16 vCPUs (AMD EPYC, Intel Xeon).", "optB88-vdW single point on a slab, with a search for lower electronic states, 2 runs (115 to 121 atoms): 86 to 135 s each on 16 vCPUs (AMD EPYC, Intel Xeon).", "RPBE single point on a slab, with a search for lower electronic states, 2 runs (115 to 121 atoms): 62 to 85 s each on 16 vCPUs (AMD EPYC).", "rev-vdW-DF2 force constants of an adsorbate by finite differences in the DFT code (121 atoms): 1,919 s on 16 vCPUs (Intel Xeon)."]}